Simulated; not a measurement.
{"formula": "CaLaSi3", "space_group": "Cmcm", "property": "orbital make-up of the electronic states", "method": {"name": "r²SCAN, with Löwdin's projections of the states", "program": "our DFT code", "known_error": "In our tests on 61 crystals, our DFT code and VASP agreed within 0.05 eV on a centre and 1 point on a share nine times in ten, but another choice of orbitals often changes a share by 10 to 60% of itself, and typically moves a centre by 0.1 eV, or by 0.3 for an early metal's d and 0.7 for a metal's p."}, "notes": ["Our DFT code projects the states on free atoms' orbitals, made orthogonal by Löwdin's method, and our own script averages over energy, so counts and shares are approximate.", "A shell's centre is the mean energy of the middle 80% of its filled states, over all its element's atoms, and its marks are the means around their 10% and 90% points. Its count includes its share of the bonds, so a formally empty shell has one too.", "Energies are from the Fermi level, and states are counted down to −12 eV, or −17 for La 5d and Si 3p. A shell may have gaps between its marks, so its centre is a mean and needn't be a level. Weight in a distant band can pull a mark far out, and the centre too.", "Densities of states are of both spins, and are converged to about 5%, except beside narrow peaks and in dips. Those at the Fermi level are averaged over about 0.1 eV, so beside a steep edge they take in its tail.", "The rest of the states lies in shells that aren't named, such as most elements' outer s, or in no orbital, as between the atoms. Most metals' empty p shells aren't projected on, so their neighbours' counts and shares take in part of that weight.", "The empty d shell of Ca is projected on for the shares, and not for the counts.", "The d shells of Ca and La are wide enough to take in part of the neighbours' states, so their weight in the filled states and at the Fermi level can be too high.", "The f shell of La is empty in the free atom, so its count is mixed in from other states, and its weight in the filled states and at the Fermi level depends much on the projection."], "structure": {"cell": {"a": 4.526, "b": 24.969, "c": 3.964}, "sites": [["Ca", "4c", 0, 0.2025, 0.25], ["La", "4c", 0, 0.9292, 0.25], ["Si", "4c", 0, 0.3259, 0.25], ["Si", "4c", 0, 0.5241, 0.25], ["Si", "4c", 0, 0.6195, 0.25]], "relaxed_in": "r²SCAN", "starting_structure": "a calculated one from the Alexandria database"}, "values": {"filled_shells": {"La 5d": {"electrons_per_atom": 2.3, "centre_eV": -2.54, "lower_mark_eV": -8.3, "upper_mark_eV": -0.5}, "La 4f": {"electrons_per_atom": 0.2, "centre_eV": -1.36, "lower_mark_eV": -5.5, "upper_mark_eV": -0.1}, "Si 3p": {"electrons_per_atom": 3.0, "centre_eV": -3.57, "lower_mark_eV": -7.8, "upper_mark_eV": -1.1}}, "states_at_the_fermi_level_per_eV_per_atom": 0.43, "mean_states_per_eV_per_atom_in_ranges_from_the_fermi_level": {"−1.5 to 0 eV": 0.36, "−0.3 to 0 eV": 0.46, "0 to 0.3 eV": 0.55, "0 to 1.5 eV": 0.53}, "shares_at_the_fermi_level_percent": {"Si 3p": 33, "La 5d": 21, "Ca 3d": 20, "La 4f": 8, "the rest": 18}, "states_at_the_fermi_level_per_eV_per_atom_of_its_element": {"Ca 3d": 0.43, "La 5d": 0.46, "La 4f": 0.17, "Si 3p": 0.24}}, "ground_state": {"method": "r²SCAN", "program": "our DFT code", "energy_above_hull_meV_per_atom": 13, "magnetic_order": "none"}, "notes_on_the_results": {"notes": ["Within 1.5 eV of the Fermi level the density of states, per eV and atom and averaged over about 0.1 eV, is highest (0.72) at +1.20 eV. Within 1.5 eV of the Fermi level it is lowest (0.27) at −0.65 eV."]}, "run_times": {"this_property": ["Our DFT code, r²SCAN single point with density of states, 2 runs (10 atoms, 576 k-points, 3,825-point k-mesh for the density of states): 41 to 42 s each on 16 vCPUs (AMD EPYC).", "Of these, the runs added for the analysis of the shells (methods run: r²SCAN) used 11 vCPU-minutes.", "Of these, the runs added for the analysis of the Fermi level (methods run: r²SCAN) used 11 vCPU-minutes.", "A calculation may also rest on runs that weren't added for it."]}}